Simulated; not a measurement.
{"formula": "K3VO2S2", "space_group": "P2_1/c", "property": "refractive index and optical absorption", "method": {"name": "r²SCAN by independent particles, moved to HSE06's gap, without excitons, local fields, phonons or spin–orbit coupling", "program": "dft", "known_error": "In our tests on 54 crystals with direct gaps over 1.2 eV, it missed the refractive index measured below the gap by 3% on average, while Abbe numbers were about a quarter too high, and absorption near the edge was often only half the measured."}, "notes": ["The onsets share the error of HSE06's gap. In our tests on 25 oxides of early transition metals to which it gave 2 to 4 eV, HSE06 missed the measured gap, mostly an edge of absorption, by 0.4 eV on average, and was usually too wide.", "Coordinates of k are in the reciprocal axes of the conventional cell.", "The remaining notes are on the crystal's structure and ground state.", "In a chromate or an alkali metal's vanadate, the gap in r²SCAN can be too wide, as four were by 15 to 23% in our tests."], "structure": {"cell": {"a": 10.552, "b": 7.33, "c": 11.571, "beta": 121.72}, "sites": [["K", "4e", 0.017, 0.1358, 0.3429], ["K", "4e", 0.2698, 0.2188, 0.2105], ["K", "4e", 0.4381, 0.7392, 0.3814], ["V", "4e", 0.1917, 0.7014, 0.5267], ["O", "4e", 0.0237, 0.7167, 0.9137], ["O", "4e", 0.1941, 0.6338, 0.6647], ["S", "4e", 0.2496, 0.0329, 0.9419], ["S", "4e", 0.3575, 0.5757, 0.0877]], "relaxed_in": "r²SCAN", "starting_structure": "a calculated one from the Materials Project"}, "values": {"refractive_index_at_long_wavelengths": 1.9, "electronic_permittivity": 3.59, "refractive_index_at_589_nm": 1.98, "refractive_index_at_589_nm_by_polarisation": {"perpendicular to the ab plane": 1.91, "along a": 1.95, "along b": 2.08}, "birefringence_at_long_wavelengths": 0.117, "birefringence_at_589_nm": 0.175, "abbe_number": 13, "onset_of_direct_absorption_at_1_per_μm_eV": 3.47, "onset_above_band_gap_eV": 0.04, "onset_of_direct_absorption_at_10_per_μm_eV": 3.55, "direct_absorption_at_589_nm_per_μm": 0, "efficiency_of_an_ideal_solar_cell_0.5_μm_thick_by_direct_absorption_percent": 1.5}, "ground_state": {"method": "r²SCAN", "program": "dft", "energy_above_hull_meV_per_atom": 0, "magnetic_order": "none"}, "notes_on_the_results": {"notes": ["Every transition is moved up by 0.79 eV, which makes the least direct gap 3.42 eV, as in HSE06. That is also its band gap.", "The transition across r²SCAN's least direct gap, at the zone-boundary point k = (0.5, 0, 0), is weak: its Kane energy 2|p|²/m is 0.12 eV, as a mean over polarisations. The first transition at that point whose mean Kane energy is 1 eV or more lies 2.34 eV higher.", "Some polarisation reaches 1 per μm at 3.42 eV, and at 3.70 eV all of them do, a spread of 0.28 eV. The first polarisation lies at 48° from c and the last at 17° from a, 89° apart.", "Up to 10 eV, the mean ε₂, smoothed by 0.1 eV, has 6 peaks, of which the lowest in energy and the most prominent are 3.3 at 3.8 eV, 3.6 at 5.9 eV, 4.2 at 6.9 eV and 4.0 at 8.2 eV."]}, "run_times": {"this_property": ["HSE06 single point with band energies (32 atoms, 18 k-points, bands at 6 k-points): 44 s on 32 vCPUs (AMD EPYC).", "r²SCAN single point with independent-particle optics (32 atoms, 24 k-points, 12-point k-mesh for the optics, 288 bands, k·p interpolation between the k-points): 45 s on 16 vCPUs (AMD EPYC).", "r²SCAN single point with independent-particle optics (32 atoms, 24 k-points, 1 k-point for the optics, 82 empty bands): 24 s on 16 vCPUs (AMD EPYC).", "Together these used 42 vCPU-minutes."]}}